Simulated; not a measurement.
{"formula": "KNa3Al4Si4O16", "space_group": "P6_3", "property": "effective masses", "method": {"name": "r²SCAN without spin–orbit coupling or phonons, as the bare bands' conductivity masses, averaged over each edge's carriers at 300 K", "program": "The DFT code and BoltzTraP2 26.3.1", "known_error": "We have no test on bands as narrow as its holes', whose masses depend strongly on the functional, and whose real carriers often hop as small polarons, while in our tests the electrons' masses of 12 semiconductors were 8% off HSE06's."}, "notes": ["A carrier's mass is the harmonic mean over directions.", "The distance to the next band is the least at one k-point, among the states within 0.1 eV of the edge.", "Values are capped at 50 mₑ. A heavier mass is only rough, and the interpolation's noise can make it far too light.", "The remaining notes are on the crystal's structure and ground state.", "The gap in r²SCAN is typically 20 to 30% too narrow, by our tests."], "structure": {"cell": {"a": 9.956, "c": 8.391}, "sites": [["K", "2a", 0, 0, 0.0027], ["Na", "6c", 0.0046, 0.4472, 0.4961], ["Al", "2b", "1/3", "2/3", 0.2979], ["Al", "6c", 0.0881, 0.3313, 0.8092], ["Si", "2b", "1/3", "2/3", 0.6951], ["Si", "6c", 0.0888, 0.3322, 0.1806], ["O", "2b", "1/3", "2/3", 0.5034], ["O", "6c", 0.0149, 0.309, 0.0029], ["O", "6c", 0.0443, 0.7794, 0.8066], ["O", "6c", 0.0617, 0.7772, 0.1752], ["O", "6c", 0.1575, 0.5112, 0.2335], ["O", "6c", 0.1687, 0.5256, 0.7578]], "relaxed_in": "r²SCAN", "starting_structure": "a calculated one from the Materials Project"}, "values": {"electron_mass_mₑ": 0.49, "electron_masses_by_direction_mₑ": {"in the ab plane": 0.5, "along c": 0.49}, "electron_density_of_states_mass_mₑ": 0.49, "effective_density_of_conduction_states_at_300_K_per_cm3": 8.6e+18, "conduction_bottom_at": "Γ", "distance_to_the_next_conduction_band_eV": 1.75, "hole_mass_mₑ": 9.6, "hole_masses_by_direction_mₑ": {"in the ab plane": "over 50", "along c": 3.5}, "hole_density_of_states_mass_mₑ": 16, "effective_density_of_valence_states_at_300_K_per_cm3": 1.6e+21, "valence_top_at": "K", "distance_to_the_next_valence_band_eV": 0.0}, "ground_state": {"method": "r²SCAN", "program": "dft", "energy_above_hull_meV_per_atom": 0, "magnetic_order": "none"}, "notes_on_the_results": {"notes": ["Holes, whose edge lies at K: 70 mₑ in the ab plane and 3.52 along c, with a harmonic mean of 9.60. Their density-of-states mass, with all bands and valleys, is 16.2 mₑ. At the edge's own wavevector, the next band lies 0.03 eV lower. Among the states within 0.1 eV of the edge, that vertical distance falls to zero."]}, "run_times": {"this_property": ["r²SCAN single point with band energies, 6 runs (56 atoms, 3×3×3 k-mesh): from 11 s (bands at 1 k-point) to 5.9 min (bands at 320 k-points) on 16 vCPUs (AMD EPYC), summing to 15 min.", "BoltzTraP2, band interpolation and Boltzmann transport (56 atoms, 15 bands, 193 irreducible k-points): 3 s on 4 vCPUs (AMD EPYC).", "Together these used 4.0 vCPU-hours."]}}